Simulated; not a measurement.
{"formula": "Sc4Ir3Pt", "space_group": "P4/mmm", "property": "relaxed structure and formation energy", "method": {"name": "r²SCAN", "program": "our DFT code", "known_error": "On alloys and other crystals with few anions or none in our tests, it missed measured formation enthalpies by 0.05 eV per atom and volumes by 1.5% on average. Its competing phases and elements may have used any of our builds. Put on one zero, their energies agreed within 0.13 meV per atom in nine of ten, but about one magnetic run in fifty ended in another state."}, "notes": ["A learned potential took the relaxation's first steps, and DFT finished it. No distortion of lower symmetry was looked for, except any that an order of spins or orbitals brings, so the crystal may be unstable against one.", "The values with spin–orbit coupling rest on a further run, with no atom moved. All the others leave it out. In our tests on six compounds, our DFT code and VASP differed by 0.01 eV per atom on average in the coupling's effect on the formation energy.", "The hull is built from a list of measured and predicted phases of these elements, in the same method. Most of those were relaxed by a learned potential and then loosely by DFT, which in a few left the potential's cell as it was.", "In our tests the cohesive energies of 22 transition metals missed by 0.4 eV per atom on average, and a compound carries its elements' errors in proportion.", "The states at the Fermi level are averaged over about 0.1 eV.", "A label such as Sc1 counts that element's sites, in the structure's order.", "The formation energy is relative to hcp Sc (ferromagnetic in r²SCAN, unlike the real metal; the moments lower that metal by about 40 meV per Sc atom), fcc Ir and fcc Pt.", "Our list of phases has no other structure of this formula, so none was compared."], "structure": {"cell": {"a": 3.175, "c": 13.378}, "sites": [["Sc", "2g", 0, 0, 0.1232], ["Sc", "2g", 0, 0, 0.3707], ["Ir", "1c", 0.5, 0.5, 0], ["Ir", "2h", 0.5, 0.5, 0.2483], ["Pt", "1d", 0.5, 0.5, 0.5]], "relaxed_in": "r²SCAN", "before_relaxation": {"source": "a guess, made by putting other elements into another crystal's structure, and relaxing or resizing it with learned potentials", "space_group": "P4/mmm", "cell": {"a": 3.178, "c": 13.337}, "sites": [["Sc", "2g", 0, 0, 0.1235], ["Sc", "2g", 0, 0, 0.3716], ["Ir", "1c", 0.5, 0.5, 0], ["Ir", "2h", 0.5, 0.5, 0.2493], ["Pt", "1d", 0.5, 0.5, 0.5]]}}, "values": {"formation_energy_eV_per_atom": -1.162, "energy_above_hull_meV_per_atom": 9, "cohesive_energy_eV_per_atom": 6.56, "band_gap_eV": 0.0, "states_at_fermi_level_per_eV_per_atom": 0.31, "unenhanced_sommerfeld_coefficient_mJ_per_K2_per_mol_of_atoms": 0.74, "density_g_per_cm3": 11.72, "volume_Å3_per_atom": 16.86, "magnetic_order": "none", "formation_energy_with_spin_orbit_eV_per_atom": -1.14, "band_gap_with_spin_orbit_eV": 0.0, "states_at_fermi_level_with_spin_orbit_per_eV_per_atom": 0.33, "dimensions_of_bonding": 3, "is_polar": false, "nearest_neighbours_Å": {"Sc–Ir": 2.78, "Sc–Pt": 2.83}, "neighbours": {"Sc1": "8 Ir (4 at 2.79 and 4 at 2.80 Å) and 6 Sc (4 at 3.17, 1 at 3.30 and 1 at 3.31 Å)", "Sc2": "4 Ir at 2.78 Å, 4 Pt at 2.83 Å and 6 Sc (4 at 3.17, 1 at 3.31 and 1 at 3.46 Å)", "Ir1": "8 Sc at 2.79 Å and 4 Ir at 3.17 Å", "Ir2": "8 Sc (4 at 2.78 and 4 at 2.80 Å) and 4 Ir at 3.17 Å", "Pt": "8 Sc at 2.83 Å and 4 Pt at 3.17 Å"}, "shortest_distances_of_other_pairs_Å": {"Ir–Pt": 3.37}, "lowest_mixture_of_other_formulas": [{"formula": "ScIr", "space_group": "Pm-3m", "share_of_atoms": 0.75, "formation_energy_eV_per_atom": -1.122, "structure_is_from": "the Materials Project"}, {"formula": "ScPt", "space_group": "Cmcm", "share_of_atoms": 0.25, "formation_energy_eV_per_atom": -1.32, "structure_is_from": "OQMD"}], "energy_above_that_mixture_meV_per_atom": 9}, "notes_on_the_results": {"notes": ["The ScPt in the mixture lies 15 meV per atom below a measured form, which is in space group Pm-3m (COD 1523662).", "The relaxed crystal is itself among the listed phases, one built by analogy with a form of Sc₄OsIr₃.", "No lower state came from starting with parallel or opposed spins."]}, "run_times": {"relaxation_and_ground_state": ["The learned potential PET-MAD, first guess at the structure, which DFT may not use (8 atoms): 10 s on 4 vCPUs (AMD EPYC).", "Our DFT code, r²SCAN single point, 9 runs: from 8 s (8 atoms, 64 k-points, spin-polarised) to 32 s (16 atoms, 128 k-points, spin-polarised, light settings) on 4 vCPUs (AMD EPYC), summing to 2.8 min.", "Our DFT code, r²SCAN single point (16 atoms, 128 k-points, spin-polarised, light settings): 13 s on 16 vCPUs (AMD EPYC).", "Our DFT code, r²SCAN relaxation (8 atoms, 256 k-points, 9 steps): 27 s on 4 vCPUs (AMD EPYC).", "Our DFT code, r²SCAN relaxation (8 atoms, 676 k-points, 5 steps): 17 s on 16 vCPUs (AMD EPYC).", "Our DFT code, r²SCAN single point with band energies (8 atoms, 324 k-points, bands at 175 k-points): 19 s on 4 vCPUs (AMD EPYC).", "Our DFT code, r²SCAN single point with density of states (8 atoms, 243 k-points, 1,944-point k-mesh for the density of states): 17 s on 4 vCPUs (AMD EPYC).", "Our DFT code, r²SCAN+SOC single point with density of states (8 atoms, 243 k-points, 1,944-point k-mesh for the density of states): 23 s on 16 vCPUs (AMD EPYC).", "Together these used 30 vCPU-minutes."]}}